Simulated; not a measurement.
{"formula": "Ba3AgN", "space_group": "P6_3/mmc", "property": "Bader charges", "method": {"name": "r²SCAN+rVV10, with Bader's analysis of the density", "program": "our DFT code", "known_error": "In our tests on over 100 crystals, our DFT code's and VASP's mean charges of an element differed by 0.01 e in the median, and by about 0.3 e at most, in perchlorates, where our DFT code's match a calculation with all the electrons."}, "notes": ["A Bader charge is not an oxidation state: in a salt it's usually smaller, and in an alloy it also counts how the atoms share the space.", "Our own script averages the atoms' charges, and gives any maximum of the density on a bond between two like atoms of a non-metal or metalloid to those atoms.", "Electrons between the atoms, as in an electride, count as an atom's unless the density has a maximum there."], "values": {"mean_charges_e": {"Ba": 1.11, "Ag": -1.55, "N": -1.77}, "mean_basin_volumes_Å3": {"Ba": 32.1, "Ag": 53.9, "N": 17.1}}, "structure": {"cell": {"a": 7.675, "c": 6.564}, "sites": [["Ba", "6h", 0.8429, 0.6858, 0.25], ["Ag", "2c", "1/3", "2/3", 0.25], ["N", "2a", 0, 0, 0]], "relaxed_in": "r²SCAN+rVV10", "starting_structure": "a calculated one, made by putting other elements into a structure from the Materials Project or the Crystallography Open Database and relaxing it with the learned potential PET-OMat"}, "ground_state": {"method": "r²SCAN+rVV10", "program": "our DFT code", "energy_above_hull_meV_per_atom": 57, "magnetic_order": "none"}, "run_times": {"this_property": ["Our DFT code, r²SCAN+rVV10 single point with Bader charges (10 atoms, 392 k-points): 30 s on 4 vCPUs (AMD EPYC)."]}}